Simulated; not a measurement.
{"formula": "NiRhTeO6", "space_group": "P4_2nm", "property": "lattice thermal conductivity", "of": {"temperature_K": 600}, "method": {"name": "the phonons' Boltzmann equation with three-phonon, four-phonon and isotope scattering but none by spins, and wave-like tunnelling between branches, on forces from r²SCAN+U", "program": "The DFT code, phono3py 4.13 and FourPhonon 1.3, with our own scripts for the force constants", "known_error": "In our test of r²SCAN near 300 K on 44 crystals that are bonded in three dimensions, it lay typically 13% above single crystals' measured values and 50% above polycrystals', and one in ten was off by a factor of 2. None of those was a metal or a magnet, or held hydrogen."}, "notes": ["The conductivity is a mean over directions, for the perfect lattice as it is at 0 K, whether or not that survives to this temperature.", "The force constants were fitted to the forces in 78 randomly displaced supercells, without the long-range forces of Born charges, for which the crystal's gap in r²SCAN+U is too narrow.", "The forces are those of the ferromagnetic state that was calculated, at 0 K. Heat that the spins carry is left out, and so is their scattering of phonons. That scattering would lower the lattice's part, above all where the spins are disordered. In our test at 300 K, MnF₂, MnO and MnTe, and NiO and Fe₂O₃ with a U, came out at 0.7 to 1.4 times their measured conductivities, but Cr₂O₃ at 3.4 times.", "The strongest bonds set the cubic forces' share, which says little of a loosely held atom.", "The carriers' medians are weighted by the heat that each mode carries, and that of the free path needn't be the product of the other two. These medians follow whichever modes still carry the heat, so more scattering can raise them.", "Branches are counted from the lowest at each wavevector.", "The phonons' mesh has 405 wavevectors, and a listed mode's share of the heat is that of all its equivalent wavevectors together. The modes nearest Γ also stand for the longer waves that the mesh misses, so their shares, and those of the lowest frequencies, depend on the mesh.", "Tunnelling between branches is in the conductivity, and is left out of the shares of the heat and of the medians.", "The crystal is taken as perfectly ordered, and any mixing of its elements on one kind of site, as in a solid solution, would usually lower the conductivity, and greatly if their masses differ widely.", "An element's sites are numbered in the order in which the structure lists them.", "The heat capacity and the diffusivity too are the vibrations' alone.", "Wavevectors q are in the reciprocal axes of the conventional cell.", "The values leave out spin–orbit coupling.", "The remaining notes are on the crystal's structure and ground state.", "The magnetic orders were compared without spin–orbit coupling, which is strong on Rh, and can change which is lowest.", "r²SCAN+U can choose the wrong magnetic order, or give one to a crystal that really has none."], "caution": "The crystal's structure or ground state is in some doubt; see the notes after the results.", "structure": {"cell": {"a": 4.571, "c": 9.202}, "sites": [["Ni", "2a", 0, 0, 0], ["Rh", "2a", 0, 0, 0.3333], ["Te", "2a", 0, 0, 0.667], ["O", "4c", 0.1907, 0.1907, 0.5031], ["O", "4c", 0.1962, 0.1962, 0.8298], ["O", "4c", 0.2003, 0.2003, 0.1677]], "relaxed_in": "r²SCAN+U (U = 2.4 eV on Ni)", "starting_structure": "a calculated one from the Alexandria database"}, "values": {"conductivity_W_per_m_K": 13, "conductivity_by_axis_W_per_m_K": {"a": 11, "b": 11, "c": 15}, "isotopically_pure_conductivity_W_per_m_K": 13, "conductivity_in_100_nm_grains_W_per_m_K": 8.6, "conductivity_by_axis_within_one_100_nm_grain_W_per_m_K": {"a": 7.9, "b": 7.9, "c": 9.9}, "frequency_below_which_heat_is_carried_in_100_nm_grains_cm-1": {"50%": 115, "90%": 228}, "percent_of_heat_by_the_lowest_three_branches_in_100_nm_grains": 63, "lattice_thermal_diffusivity_mm2_per_s": 3.5, "isochoric_heat_capacity_MJ_per_m3_K": 3.55, "heat_carriers": {"median_free_path_nm": 36, "median_speed_km_per_s": 3.8, "median_lifetime_ps": 8.5, "percent_of_heat_capacity_that_carries_half_the_heat": 1.3}, "frequency_below_which_heat_is_carried_cm-1": {"50%": 99, "90%": 197}, "percent_of_heat_by_frequency_cm-1": {"0 to 50": 13, "50 to 75": 19, "75 to 100": 20, "100 to 125": 18, "125 to 150": 13, "150 to 175": 5, "175 to 200": 3, "200 to 225": 3, "225 to 250": 2, "over 250": 5}, "percent_of_heat_by_branch": {"1": 29, "2": 19, "3": 23, "4": 4, "5": 8, "6": 2, "7 to 54": 14}, "modes_that_carry_the_most_heat": [{"branch": 3, "at": "q = (1/9, 0, 1/5)", "equivalent_wavevectors": 8, "frequency_cm-1": 78, "speed_km_per_s": 7.2, "lifetime_ps": 16, "percent_of_heat": 4.8}, {"branch": 3, "at": "q = (0, 0, 1/5)", "equivalent_wavevectors": 2, "frequency_cm-1": 59, "speed_km_per_s": 8.0, "lifetime_ps": 37, "percent_of_heat": 3.5}, {"branch": 3, "at": "q = (1/9, 0, 0)", "equivalent_wavevectors": 4, "frequency_cm-1": 51, "speed_km_per_s": 6.2, "lifetime_ps": 22, "percent_of_heat": 2.9}, {"branch": 1, "at": "q = (1/9, 0, 1/5)", "equivalent_wavevectors": 8, "frequency_cm-1": 41, "speed_km_per_s": 3.8, "lifetime_ps": 32, "percent_of_heat": 2.6}, {"branch": 1, "at": "q = (1/9, 0, 0)", "equivalent_wavevectors": 4, "frequency_cm-1": 31, "speed_km_per_s": 3.8, "lifetime_ps": 49, "percent_of_heat": 2.5}, {"branch": 5, "at": "q = (1/9, 0, 2/5)", "equivalent_wavevectors": 8, "frequency_cm-1": 126, "speed_km_per_s": 7.2, "lifetime_ps": 10, "percent_of_heat": 2.3}, {"branch": 3, "at": "q = (1/9, 1/9, 1/5)", "equivalent_wavevectors": 8, "frequency_cm-1": 101, "speed_km_per_s": 7.0, "lifetime_ps": 7.9, "percent_of_heat": 1.9}, {"branch": 1, "at": "q = (2/9, 1/9, 1/5)", "equivalent_wavevectors": 16, "frequency_cm-1": 65, "speed_km_per_s": 4.1, "lifetime_ps": 13, "percent_of_heat": 1.8}], "heat_capacity_weighted_anharmonic_linewidth_percent_of_frequency": 1.9, "cubic_forces_at_classical_thermal_displacements_percent_of_harmonic": 19, "four_phonon_percent_of_heat_carrying_phonons_scattering": 6, "tunnelling_percent_of_conductivity": 4}, "ground_state": {"method": "r²SCAN+U", "program": "dft", "energy_above_hull_meV_per_atom": 20, "magnetic_order": "ferromagnetic", "kind_of_order_is_decided_in_this_method": false}, "notes_on_the_results": {"notes": ["The conductivity would be 7% higher without four-phonon scattering, and unchanged in the relaxation-time approximation.", "Our own correction for the longest sound waves, which phono3py's mesh samples poorly, gives 11% of the conductivity.", "The grains' walls are taken to scatter every phonon. The conductivity in grains includes 0.53 W/(m K) of tunnelling, which was calculated again with the walls' scattering added to the modes' widths. The values by axis within one grain include tunnelling.", "Tunnelling isn't calculated again for the mean values without four-phonon scattering and with one isotope of each element, but is held at 0.52 W/(m K).", "By the fitted force constants, the lowest optical mode at Γ is 110 cm⁻¹, moving the atoms mostly perpendicular to c, with 100% of its kinetic energy on O (40% on O3 and 30% on O2); and the lowest mode of the waves that double the cell, at Z, is 69 cm⁻¹, moving the atoms mostly perpendicular to c, with 37% of its kinetic energy on Te, 25% on Rh, 21% on O and 16% on Ni. A mode can be low because its atoms are heavy, so these shares needn't show which atom is held most loosely.", "A separate calculation of its harmonic spectrum, by frozen waves, found no imaginary mode at its own wavevectors.", "The remaining notes are on the crystal's structure and ground state.", "The magnetic order is undecided, since the lowest states are too close to rank with confidence.", "The gap depends on the order: in r²SCAN+U and on the same k-points, another state, with opposed spins and no net moment, has a gap that is 0.07 eV wider.", "The crystal has moments on Rh, which has no U, and in our tests on such compounds so narrow a gap in r²SCAN+U was typically a seventh of HSE06's."]}, "run_times": {"this_property": ["Drawing of randomly displaced supercells: 3 s on 4 vCPUs (AMD EPYC).", "r²SCAN+U single point, 82 runs (spin-polarised): from 59 s (54 atoms, 36 k-points) to 9.1 min (90 atoms, 4×4×4 k-mesh) on 16 vCPUs, summing to 3.6 h.", "phono3py and FourPhonon, phonon Boltzmann transport with three-phonon scattering and randomly sampled four-phonon processes, after a fit of force constants to given forces (18 atoms, 405 three-phonon q-points): 2.5 min on 16 vCPUs (AMD EPYC).", "Together these used 59 vCPU-hours."]}}